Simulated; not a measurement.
{"formula": "C10H10Br2Cl4CuN2", "space_group": "C2/c", "property": "relaxed structure and formation energy", "method": {"name": "r²SCAN+rVV10", "program": "dft", "known_error": "On molecular and organic crystals with hydrogen in our tests, none with a Hubbard U, it put 14 formation energies 0.1 eV per atom below their measured enthalpies, and made volumes 5% too small, on average. Its competing phases and elements may have used any of our builds. Put on one zero, their energies agreed within 0.13 meV per atom in nine of ten, but about one magnetic run in fifty ended in another state."}, "notes": ["The hull is built from a list of measured and predicted phases of these elements, in the same method. Most of those were relaxed by a learned potential and then loosely by DFT, which in a few left the potential's cell as it was.", "In our tests the cohesive energies of 22 transition metals missed by 0.4 eV per atom on average, and a compound carries its elements' errors in proportion.", "The formation energy leaves out zero-point energy, which matters with so much hydrogen, and in our tests those of compounds rich in N–H bonds lay 0.06 to 0.19 eV per atom below their measured enthalpies.", "The cohesive energy is relative to free atoms, and not to free molecules.", "An organic compound can lie far above the hull and still keep, since its bonds change only over high barriers.", "The groups are judged by their atoms' distances, and leave out bonds to metals.", "A label such as H1 counts that element's sites, in the structure's order.", "Our list of phases has no other structure of this formula, so none was compared.", "r²SCAN binds monovalent Cu in halides too weakly against divalent Cu and the metal, by 0.3 to 0.5 eV for each Cu atom in our tests against measurement. So it makes the real CuCl, CuBr and CuI unstable, and halides with less Cu too stable.", "Without a U, the gap in r²SCAN+rVV10 of a compound with moments on an open d shell can be several times too narrow.", "r²SCAN+rVV10 can choose the wrong magnetic order, or give one to a crystal that really has none."], "caution": "Some of these results are doubtful; see the notes after them.", "values": {"formation_energy_eV_per_atom": -0.203, "energy_above_hull_meV_per_atom": 221, "cohesive_energy_eV_per_atom": 4.42, "band_gap_eV": 1.24, "gap_is_direct": true, "least_direct_gap_eV": 1.24, "density_g_per_cm3": 2.13, "volume_Å3_per_atom": 14.04, "magnetic_order": "ferromagnetic", "kind_of_order_is_decided_in_this_method": false, "net_moment_μB_per_formula_unit": 1.0, "covalent_groups_of_non_metals_per_formula_unit": {"C5H5BrN": 2}, "dimensions_of_bonding": 0, "is_polar": false, "nearest_neighbours_Å": {"N–H": 1.05, "H–C": 1.08, "N–C": 1.34, "C–Br": 1.87, "H–Cl": 1.99, "Cu–Cl": 2.24}, "neighbours": {"N": "1 H at 1.05 Å and 2 C at 1.34 Å (C–N–C 123°)", "H1, H2, H3 and H4": "1 C at 1.08 to 1.09 Å", "H5": "1 N at 1.05 Å, facing 1 Cl at 1.99 Å (N–H···Cl 174°)", "Cu": "4 Cl (2 at 2.24 and 2 at 2.26 Å) [CuCl₄, with angles of 96, 99, 100 and 135°]", "C1, C2 and C3": "1 H at 1.08 to 1.09 Å and 2 C at 1.37 to 1.39 Å (C–C–C 118 to 120°)", "C4": "1 H at 1.08 Å, 1 N at 1.34 Å and 1 C at 1.37 Å (N–C–C 120°)", "C5": "1 N at 1.34 Å, 1 C at 1.38 Å (N–C–C 120°) and 1 Br at 1.87 Å", "Br": "1 C at 1.87 Å", "Cl1": "1 H at 1.99 Å (bonded to another atom) and 1 Cu at 2.26 Å", "Cl2": "1 Cu at 2.24 Å"}, "lowest_mixture_of_other_formulas": [{"formula": "C", "share_of_atoms": 0.345}, {"formula": "NH4(HCl)3Cl", "space_group": "R3c", "share_of_atoms": 0.276, "formation_energy_eV_per_atom": -0.674, "structure_is_by_analogy": true}, {"formula": "NH4Cl", "space_group": "P-43m", "share_of_atoms": 0.276, "formation_energy_eV_per_atom": -0.706, "structure_is_from": "the Materials Project"}, {"formula": "CuBr2", "space_group": "C2/m", "share_of_atoms": 0.103, "formation_energy_eV_per_atom": -0.422, "structure_is_from": "the Materials Project"}], "energy_above_that_mixture_meV_per_atom": 221}, "structure": {"cell": {"a": 13.722, "b": 9.601, "c": 12.387, "beta": 93.42}, "sites": [["N", "8f", 0.2187, 0.1137, 0.4175], ["H", "8f", 0.0257, 0.2565, 0.0051], ["H", "8f", 0.0552, 0.3527, 0.3354], ["H", "8f", 0.0559, 0.0679, 0.6041], ["H", "8f", 0.2179, 0.2521, 0.2904], ["H", "8f", 0.2145, 0.4253, 0.6058], ["Cu", "4e", 0, 0.6699, 0.25], ["C", "8f", 0.0437, 0.2152, 0.4722], ["C", "8f", 0.0881, 0.269, 0.383], ["C", "8f", 0.0884, 0.1092, 0.5335], ["C", "8f", 0.1766, 0.2158, 0.3569], ["C", "8f", 0.1773, 0.0594, 0.5035], ["Br", "8f", 0.2467, 0.0811, 0.0788], ["Cl", "8f", 0.0902, 0.4883, 0.6643], ["Cl", "8f", 0.1178, 0.1794, 0.8027]], "relaxed_in": "r²SCAN+rVV10", "before_relaxation": {"source": "a measured one from the Crystallography Open Database", "space_group": "C2/c", "cell": {"a": 12.938, "b": 9.616, "c": 13.784, "beta": 91.75}, "sites": [["N", "8f", 0.2168, 0.1054, 0.4146], ["H", "8f", 0.0134, 0.2548, 0.01], ["H", "8f", 0.0549, 0.3255, 0.3443], ["H", "8f", 0.0618, 0.0857, 0.5885], ["H", "8f", 0.2074, 0.2304, 0.299], ["H", "8f", 0.2267, 0.4325, 0.6035], ["Cu", "4e", 0, 0.6633, 0.25], ["C", "8f", 0.0477, 0.2137, 0.4707], ["C", "8f", 0.0887, 0.2587, 0.3824], ["C", "8f", 0.0916, 0.1131, 0.531], ["C", "8f", 0.1757, 0.2034, 0.3556], ["C", "8f", 0.1784, 0.0592, 0.5009], ["Br", "8f", 0.2468, 0.0769, 0.0745], ["Cl", "8f", 0.0914, 0.4955, 0.6677], ["Cl", "8f", 0.1157, 0.1877, 0.8013]]}}, "measured": ["Measured at 295 K: a = 12.938 Å, b = 9.616 Å, c = 13.784 Å and β = 91.75° (Willett et al., Crystal Growth & Design, 2003; COD 4511657). The relaxed volume is 5.0% smaller. In the measured cell, the relaxed fractional coordinates put every atom but H within 0.13 Å of its measured place, and every H within 0.29 Å. A measured place of H is often rough, above all where it was found with X-rays, which hardly see H and put it too near the atom that it is bonded to. One C atom's nearest C in the measured crystal lies at 1.32 Å, and in the relaxed one those two lie 1.38 Å apart. Either the calculation or the measurement may be at fault, since published coordinates are often much less sure than the cell."], "notes_on_the_results": {"notes": ["DFT reaches this structure both by itself and after a learned potential has taken the relaxation's first steps. No distortion of lower symmetry was looked for, except any that an order of spins or orbitals brings, so the crystal may be unstable against one.", "Its cell's c ends 10% shorter than in the measured structure from which it began. The calculation leaves out thermal and zero-point expansion.", "The strongest bonds, judged by their lengths, form separate C₅H₅NBr and CuCl₄ groups, and the shortest contact between those is H–Cl at 1.99 Å. Between atoms other than H it is N–Cl at 3.03 Å.", "The formation energy is relative to N₂ molecules, H₂ molecules, fcc Cu, graphite, solid Br₂ and Cl₂ molecules.", "The magnetic order is undecided, since the lowest states are too close to rank with confidence. The spins lie 7.0 Å or more apart and hardly couple, so they would be paramagnetic at all but the lowest temperatures.", "The band gap is direct, at Γ. Both edges of the gap belong to the minority spin."]}, "run_times": {"relaxation_and_ground_state": ["The learned potential PET-MAD, first guess at the structure, which DFT may not use (58 atoms): 24 s on 4 vCPUs (AMD EPYC).", "r²SCAN+rVV10 single point, 23 runs: from 11 s (58 atoms, 9 k-points, light settings) to 86 s (116 atoms, 18 k-points, spin-polarised, light settings) on 16 vCPUs, summing to 13 min.", "r²SCAN+rVV10 relaxation, 7 runs (spin-polarised): from 25 s (58 atoms, 9 k-points, 2 steps) to 3.1 min (116 atoms, 8 k-points, 13 steps) on 16 vCPUs (Intel Xeon), summing to 9.0 min.", "r²SCAN+rVV10 single point with band energies, 2 runs (58 atoms, 48 k-points, spin-polarised): 50 s (bands at 5 k-points) and 2.5 min (bands at 58 k-points) on 16 vCPUs (Intel Xeon).", "Together these used 6.7 vCPU-hours."]}}